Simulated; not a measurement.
{"material": "Ni₂Ge on GaAs(001)", "family": "semiconductors under one contact", "design": {"semiconductor": "GaAs", "face": "(001)", "contact": "Ni2Ge"}, "name": "Ni₂Ge on GaAs(001)", "semiconductor": "GaAs", "semiconductor_face": "(001)", "contact": "Ni2Ge", "contact_structure": "Co₂Si type", "contact_space_group": "Pnma", "spin": "none, so any magnetic order is left out", "terminating_element": null, "segregated_element": null, "method": "Periodic cells of alternating semiconductor and contact, each with two interfaces and its own orientation of the contact, which takes the strain. The learned potential PET-MAD chose each cell's endings and arrangement. Our DFT code then relaxed all but the semiconductor's middle in r²SCAN (PAW, 480 eV). A barrier joins r²SCAN's Fermi level to the bulk's HSE06 band edges through the electrostatic potential in that middle, with spin–orbit coupling in the valence edge. It and the interface energy are means of the cell's two interfaces. The interface energy is against the bulk semiconductor and the strained contact, whose strain energy is the learned potential's, at the chemical potentials given, which are in the middle of any range that is left free, and against the pure element for any added atoms. That with no reservoir has each cell at the potentials that favour it least, of those that the two crystals allow. A relaxation has settled once its forces are under 0.12 eV/Å and the next step promises under 0.03 eV, or once they are under 0.35 eV/Å and two steps have gained under 0.03 eV.", "check_against_measurements": {"summary": "The calculated electron barriers were compared with 84 published values, for cleanly laid metals and a few silicides on 16 semiconductors, and their difference between two semiconductors under one contact was 0.42 eV off (root mean square), or 0.38 eV without two partly finished cases. Diamond, SiC, GaN and ZnO were then set aside, as their barriers had been 0.6 to 1.2 eV off in separate checks of changing the contact, and on the other eleven it was 0.30 eV off, against 0.58 eV for predicting none, with barriers that were 0.16 eV too low on average, and nearly 0.4 eV on ZnS, ZnTe and CdTe. The difference between two contacts on one III–V crystal was worse than predicting none, and so was that between two nitrides or other such compounds on Si or Ge. On Ge, counting a later comparison, six of the seven contacts that were calculated under 0.35 eV measure 0.49 to 0.60. The ordered alloys, InAs, GaSb, AlSb, AlP, BP, BAs, BeTe, CdSe, the polar faces of CdS, compound contacts on any of these but Si and Ge, hole barriers, interface energies and the effect of changing the face are unchecked.", "properties": {"electron barrier": {"bar": "missed, with an error in a change of 0.42 eV, against a bar of 0.40 and 1.50 for predicting no change, once two partly finished cases are counted", "least_change_taken_as_resolved": "0.45 eV"}}, "failed": {"a barrier's change between two contacts on one III–V crystal": "an error in a change of 0.22 eV, against a bar of 0.40 and 0.17 for predicting no change", "a barrier's change between two nitrides or other such compounds on Si or Ge": "an error in a change of 0.36 eV, against a bar of 0.40 and 0.26 for predicting no change"}}, "notes": ["arsenic's chemical potential is against its layers as r²SCAN relaxed them, which lie much further apart than in grey arsenic", "every interface is clean and at 0 K; the search lets the outer 3 to 4 Å of each crystal mix, which for a reactive metal can take up most or all of the contact, as that may be only 11 Å thick", "the search is short and can miss the lowest arrangement, and the barriers have no image lowering or band bending", "the k-mesh is shifted to leave out the zone's centre, so states at a band's very edge aren't sampled; a negative barrier means that the Fermi level lies in the band, and its size is rough", "VASP supplied the band edges' small steps from the k-mesh to the true extrema, and the spin–orbit shift"], "electron_barrier_eV": 0.61, "hole_barrier_eV": 0.61, "hse06_band_gap_eV": 1.23, "interface_energy_J_per_m2": 1.22, "interface_energy_with_no_reservoir_J_per_m2": 1.51, "values_are": "means over the cells", "cells_without_a_result": 0, "barrier_standard_error_eV": 0.14, "barrier_standard_error_is": "from the difference between a cell's two interfaces", "chemical_potentials_against_the_elements_eV": {"Ga": -0.45, "As": -0.45, "Ni": -0.19, "Ge": -0.39}, "cells": [{"contact_face": "(001)", "contact_strains_percent": [5.5, -5.3], "area_angstrom2": 96.5, "formula": "As47Ga48Ge40Ni93", "electron_barrier_eV": 0.6, "hole_barrier_eV": 0.62, "interface_energy_J_per_m2": 1.27, "rough_electron_barriers_at_the_semiconductors_upper_and_lower_faces_from_the_field_in_its_middle_eV": [0.84, 0.36], "k_mesh": [4, 4, 1], "largest_force_eV_per_angstrom": 0.066, "relaxation_settled": true, "thickest_mixed_layer_angstrom": 0.9, "contact_atoms": 133, "contact_atoms_over_3.6_angstrom_from_the_semiconductors": 90, "structure_from_the_learned_potential": {"lattice_angstrom": [[4.01, 8.019, 0.0], [-8.019, 8.019, 0.0], [-0.4, 6.129, 37.921]], "species": ["Ge", "Ge", "Ge", "Ge", "Ge", "Ni", "Ni", "Ni", "Ni", "Ni", "Ni", "Ni", "Ni", "Ni", "Ni", "Ge", "Ge", "Ge", "Ge", "Ge", "Ni", "Ni", "Ni", "Ni", "Ni", "Ni", "Ni", "Ni", "Ni", "Ni", "Ga", "Ga", "Ga", "Ga", "Ga", "Ni", "Ga", "Ni", "As", "As", "As", "As", "As", "As", "Ga", "Ga", "Ga", "Ga", "Ga", "Ga", "As", "As", "As", "As", "As", "As", "Ga", "Ga", "Ga", "Ga", "Ga", "Ga", "As", "As", "As", "As", "As", "As", "Ga", "Ga", "Ga", "Ga", "Ga", "Ga", "As", "As", "As", "As", "As", "As", "Ga", "Ga", "Ga", "Ga", "Ga", "Ga", "As", "As", "As", "As", "As", "As", "Ga", "Ga", "Ga", "Ga", "Ga", "Ga", "As", "As", "As", "As", "As", "As", "Ga", "Ga", "Ga", "Ga", "Ga", "Ga", "As", "As", "As", "As", "As", "As", "Ga", "Ga", "Ga", "Ga", "As", "Ga", "Ni", "Ga", "As", "As", "As", "As", "Ni", "Ni", "Ni", "Ni", "Ni", "Ni", "Ni", "Ni", "Ni", "Ni", "Ge", "Ge", "Ge", "Ge", "Ge", "Ni", "Ni", "Ni", "Ni", "Ni", "Ni", "Ni", "Ni", "Ni", "Ni", "Ge", "Ge", "Ge", "Ge", "Ge", "Ni", "Ni", "Ni", "Ni", "Ni", "Ni", "Ni", "Ni", "Ni", "Ni", "Ge", "Ge", "Ge", "Ge", "Ge", "Ni", "Ni", "Ni", "Ni", "Ni", "Ni", "Ni", "Ni", "Ni", "Ni", "Ge", "Ge", "Ge", "Ge", "Ge", "Ni", "Ni", "Ni", "Ni", "Ni", "Ni", "Ni", "Ni", "Ni", "Ni", "Ge", "Ge", "Ge", "Ge", "Ge", "Ni", "Ni", "Ni", "Ni", "Ni", "Ni", "Ni", "Ni", "Ni", "Ni", "Ge", "Ge", "Ge", "Ge", "Ge", "Ni", "Ni", "Ni", "Ni", "Ni", "Ni", "Ni", "Ni", "Ni", "Ni"], "cartesian_positions_angstrom": [[-4.948, 10.734, -13.87], [0.829, 7.462, -13.873], [-0.156, 1.135, -13.806], [-2.458, 5.725, -13.762], [-1.707, 12.218, -13.714], [-0.338, 9.488, -13.537], [-3.438, 7.866, -13.422], [-1.277, 3.252, -13.425], [2.173, 4.841, -13.366], [-2.775, 14.261, -13.287], [-1.001, 7.023, -12.592], [1.172, 2.523, -12.558], [1.916, 9.019, -12.512], [-4.31, 5.54, -12.38], [-3.615, 11.955, -12.378], [-2.298, 9.634, -12.255], [0.15, 4.67, -12.152], [-5.371, 7.603, -12.054], [0.734, 11.018, -11.972], [-4.504, 14.033, -11.663], [-4.619, 9.682, -11.76], [1.291, 6.725, -11.622], [-7.763, 8.236, -11.655], [-2.1, 4.941, -11.271], [-1.465, 11.66, -11.235], [-2.666, 7.636, -11.044], [-0.365, 9.088, -11.012], [-0.744, 2.703, -11.008], [-5.747, 12.148, -10.873], [-2.359, 14.121, -10.502], [-6.613, 9.952, -10.198], [2.008, 8.899, -10.214], [-0.706, 6.566, -10.136], [-3.642, 10.808, -10.041], [-3.952, 6.02, -9.973], [-3.803, 3.725, -9.496], [1.631, 5.973, -9.382], [-4.219, 8.386, -9.38], [-1.546, 3.824, -9.159], [-6.452, 7.865, -8.932], [-1.764, 8.657, -9.036], [-2.082, 12.347, -8.915], [-5.943, 11.797, -8.456], [2.005, 7.925, -8.063], [-3.956, 3.98, -7.217], [-0.039, 4.041, -7.177], [-3.903, 12.007, -7.085], [-0.22, 8.049, -7.082], [-4.093, 8.015, -7.16], [-7.907, 8.009, -6.955], [0.014, 2.056, -5.68], [-0.059, 6.01, -5.708], [-0.032, 10.062, -5.687], [-4.001, 5.992, -5.762], [-3.98, 9.989, -5.688], [-3.974, 13.993, -5.643], [-6.015, 6.015, -4.253], [-6.015, 10.024, -4.253], [2.005, 6.015, -4.253], [-2.005, 2.005, -4.253], [-2.005, 6.015, -4.253], [-2.005, 10.024, -4.253], [-6.015, 8.019, -2.835], [2.005, 4.01, -2.835], [2.005, 8.019, -2.835], [-2.005, 4.01, -2.835], [-2.005, 8.019, -2.835], [-2.005, 12.029, -2.835], [-4.01, 4.01, -1.418], [-4.01, 8.019, -1.418], [-4.01, 12.029, -1.418], [0.0, 0.0, -1.418], [0.0, 4.01, -1.418], [0.0, 8.019, -1.418], [-4.01, 6.015, 0.0], [-4.01, 10.024, 0.0], [-4.01, 14.034, 0.0], [0.0, 2.005, 0.0], [0.0, 6.015, 0.0], [0.0, 10.024, 0.0], [-2.005, 2.005, 1.418], [-2.005, 6.015, 1.418], [-2.005, 10.024, 1.418], [-6.015, 6.015, 1.418], [-6.015, 10.024, 1.418], [2.005, 6.015, 1.418], [-2.005, 4.01, 2.835], [-2.005, 8.019, 2.835], [-2.005, 12.029, 2.835], [-6.015, 8.019, 2.835], [2.005, 4.01, 2.835], [2.005, 8.019, 2.835], [0.0, 0.0, 4.253], [0.0, 4.01, 4.253], [0.0, 8.019, 4.253], [-4.01, 4.01, 4.253], [-4.01, 8.019, 4.253], [-4.01, 12.029, 4.253], [0.012, 1.995, 5.713], [0.089, 6.02, 5.68], [-0.069, 10.023, 5.664], [-4.01, 6.025, 5.626], [-4.014, 10.009, 5.69], [-4.085, 14.041, 5.686], [-6.055, 6.066, 6.978], [-1.959, 5.958, 6.968], [-2.081, 2.067, 7.04], [-2.045, 9.964, 7.163], [-5.972, 9.997, 7.164], [2.014, 6.039, 7.29], [-1.899, 12.141, 8.414], [-1.7, 4.037, 8.405], [-2.061, 7.856, 8.494], [-6.105, 7.925, 8.55], [1.694, 8.194, 8.629], [-5.748, 11.954, 8.67], [-3.755, 4.362, 9.551], [-4.061, 7.3, 9.806], [-3.676, 12.196, 10.123], [-0.311, 7.868, 10.189], [-0.963, 1.239, 10.395], [1.045, 2.852, 10.486], [-1.544, 13.435, 10.793], [-6.78, 7.56, 11.002], [-3.834, 9.477, 11.128], [-0.246, 10.514, 11.211], [2.108, 5.941, 11.308], [-1.011, 4.41, 11.269], [-3.282, 4.857, 11.943], [-2.466, 11.191, 12.02], [-0.078, 6.42, 12.047], [3.165, 7.911, 12.194], [-5.856, 9.586, 12.186], [-3.746, 13.507, 12.246], [-2.077, 2.346, 12.284], [-4.542, 7.26, 12.274], [-1.144, 8.758, 12.553], [1.102, 3.959, 12.689], [-2.319, 6.774, 13.079], [-1.469, 13.193, 13.15], [-4.662, 11.483, 13.211], [1.034, 8.299, 13.264], [0.09, 1.863, 13.343], [-3.537, 9.285, 13.467], [-0.354, 11.034, 13.512], [-6.754, 7.611, 13.543], [2.053, 6.124, 13.634], [-1.236, 4.601, 13.591], [-3.525, 5.279, 14.509], [-0.379, 6.891, 14.543], [-2.728, 11.685, 14.534], [-5.945, 10.04, 14.62], [2.925, 8.37, 14.666], [-4.867, 7.943, 14.818], [-1.649, 9.575, 14.826], [-2.482, 3.139, 14.864], [-4.044, 14.277, 14.874], [0.674, 4.78, 14.937], [-5.056, 12.251, 15.591], [0.587, 9.073, 15.586], [-5.813, 5.86, 15.536], [-0.251, 2.645, 15.629], [-2.647, 7.476, 15.539], [1.764, 6.642, 16.212], [-0.627, 11.475, 16.134], [-7.036, 8.238, 16.192], [-1.441, 5.07, 16.202], [-3.82, 9.855, 16.114], [-2.885, 11.953, 16.864], [2.733, 8.759, 16.933], [-3.69, 5.565, 16.846], [-6.079, 10.336, 16.916], [-0.487, 7.18, 16.87], [-3.939, 14.062, 17.213], [-2.34, 2.864, 17.21], [-4.742, 7.674, 17.175], [0.88, 4.431, 17.237], [-1.541, 9.29, 17.171], [-4.81, 11.816, 18.21], [0.78, 8.633, 18.197], [-1.608, 13.425, 18.164], [-0.004, 2.208, 18.226], [-2.418, 7.028, 18.166], [2.153, 5.897, 18.535], [-0.266, 10.742, 18.496], [-6.669, 7.511, 18.501], [-1.054, 4.309, 18.529], [-3.474, 9.137, 18.481], [-2.51, 11.222, 19.203], [3.096, 8.0, 19.221], [-3.303, 4.811, 19.179], [-5.718, 9.611, 19.228], [-0.102, 6.416, 19.203], [-3.721, 13.616, 19.831], [-2.105, 2.412, 19.836], [-4.512, 7.205, 19.792], [1.098, 4.007, 19.856], [-1.319, 8.836, 19.796], [-4.685, 11.533, 20.541], [0.934, 8.323, 20.507], [-1.457, 13.121, 20.487], [0.139, 1.903, 20.538], [-2.234, 6.726, 20.483], [1.99, 6.199, 20.867], [-0.388, 11.024, 20.83], [-6.847, 7.799, 20.815], [-1.175, 4.616, 20.86], [-3.62, 9.425, 20.813], [-2.754, 11.691, 21.81], [2.871, 8.434, 21.793], [-3.518, 5.276, 21.755], [-5.956, 10.078, 21.842], [-0.313, 6.859, 21.827], [-4.099, 14.348, 22.181], [-2.466, 3.196, 22.189], [-4.91, 7.955, 22.091], [0.742, 4.769, 22.251], [-1.705, 9.599, 22.139], [-5.046, 12.254, 22.909], [0.538, 9.125, 22.787], [-5.832, 5.832, 22.798], [-0.221, 2.66, 22.845], [-2.646, 7.503, 22.779], [1.774, 6.631, 23.573], [-0.593, 11.484, 23.402], [-7.065, 8.255, 23.37], [-1.343, 5.078, 23.513], [-3.914, 9.846, 23.434]]}, "structure_relaxed_in_r2scan": {"lattice_angstrom": [[4.01, 8.019, 0.0], [-8.019, 8.019, 0.0], [-0.428, 6.155, 37.893]], "species": ["Ge", "Ge", "Ge", "Ge", "Ge", "Ni", "Ni", "Ni", "Ni", "Ni", "Ni", "Ni", "Ni", "Ni", "Ni", "Ge", "Ge", "Ge", "Ge", "Ge", "Ni", "Ni", "Ni", "Ni", "Ni", "Ni", "Ni", "Ni", "Ni", "Ni", "Ga", "Ga", "Ga", "Ga", "Ga", "Ni", "Ga", "Ni", "As", "As", "As", "As", "As", "As", "Ga", "Ga", "Ga", "Ga", "Ga", "Ga", "As", "As", "As", "As", "As", "As", "Ga", "Ga", "Ga", "Ga", "Ga", "Ga", "As", "As", "As", "As", "As", "As", "Ga", "Ga", "Ga", "Ga", "Ga", "Ga", "As", "As", "As", "As", "As", "As", "Ga", "Ga", "Ga", "Ga", "Ga", "Ga", "As", "As", "As", "As", "As", "As", "Ga", "Ga", "Ga", "Ga", "Ga", "Ga", "As", "As", "As", "As", "As", "As", "Ga", "Ga", "Ga", "Ga", "Ga", "Ga", "As", "As", "As", "As", "As", "As", "Ga", "Ga", "Ga", "Ga", "As", "Ga", "Ni", "Ga", "As", "As", "As", "As", "Ni", "Ni", "Ni", "Ni", "Ni", "Ni", "Ni", "Ni", "Ni", "Ni", "Ge", "Ge", "Ge", "Ge", "Ge", "Ni", "Ni", "Ni", "Ni", "Ni", "Ni", "Ni", "Ni", "Ni", "Ni", "Ge", "Ge", "Ge", "Ge", "Ge", "Ni", "Ni", "Ni", "Ni", "Ni", "Ni", "Ni", "Ni", "Ni", "Ni", "Ge", "Ge", "Ge", "Ge", "Ge", "Ni", "Ni", "Ni", "Ni", "Ni", "Ni", "Ni", "Ni", "Ni", "Ni", "Ge", "Ge", "Ge", "Ge", "Ge", "Ni", "Ni", "Ni", "Ni", "Ni", "Ni", "Ni", "Ni", "Ni", "Ni", "Ge", "Ge", "Ge", "Ge", "Ge", "Ni", "Ni", "Ni", "Ni", "Ni", "Ni", "Ni", "Ni", "Ni", "Ni", "Ge", "Ge", "Ge", "Ge", "Ge", "Ni", "Ni", "Ni", "Ni", "Ni", "Ni", "Ni", "Ni", "Ni", "Ni"], "cartesian_positions_angstrom": [[-4.959, 10.759, -13.892], [0.831, 7.466, -13.877], [-0.17, 1.18, -13.834], [-2.454, 5.727, -13.778], [-1.707, 12.224, -13.701], [-0.337, 9.484, -13.53], [-3.433, 7.864, -13.412], [-1.31, 3.273, -13.394], [2.166, 4.864, -13.349], [-2.766, 14.257, -13.271], [-0.999, 7.015, -12.6], [1.169, 2.532, -12.577], [1.918, 9.02, -12.519], [-4.31, 5.579, -12.408], [-3.628, 11.944, -12.378], [-2.277, 9.626, -12.236], [0.15, 4.674, -12.156], [-5.387, 7.615, -12.035], [0.719, 11.011, -11.966], [-4.516, 14.026, -11.681], [-4.612, 9.689, -11.798], [1.28, 6.742, -11.603], [-7.784, 8.226, -11.716], [-2.116, 4.94, -11.316], [-1.457, 11.704, -11.241], [-2.68, 7.616, -11.05], [-0.355, 9.054, -11.003], [-0.732, 2.72, -10.994], [-5.761, 12.126, -10.865], [-2.392, 14.146, -10.461], [-6.64, 9.93, -10.205], [2.011, 8.932, -10.207], [-0.732, 6.541, -10.117], [-3.668, 10.826, -10.047], [-3.976, 6.007, -10.004], [-3.82, 3.738, -9.464], [1.623, 5.941, -9.368], [-4.146, 8.404, -9.354], [-1.557, 3.846, -9.17], [-6.38, 7.895, -8.891], [-1.764, 8.651, -9.019], [-2.115, 12.342, -8.901], [-5.95, 11.783, -8.435], [2.02, 7.909, -8.074], [-3.991, 3.972, -7.191], [-0.058, 4.022, -7.172], [-3.901, 12.034, -7.087], [-0.215, 8.009, -7.095], [-4.088, 8.028, -7.128], [-7.892, 8.013, -6.95], [0.012, 2.052, -5.663], [-0.049, 5.995, -5.693], [-0.026, 10.034, -5.689], [-4.004, 5.995, -5.742], [-3.983, 10.014, -5.677], [-3.982, 14.003, -5.628], [-6.015, 6.015, -4.253], [-6.015, 10.024, -4.253], [2.005, 6.015, -4.253], [-2.005, 2.005, -4.253], [-2.005, 6.015, -4.253], [-2.005, 10.024, -4.253], [-6.015, 8.019, -2.835], [2.005, 4.01, -2.835], [2.005, 8.019, -2.835], [-2.005, 4.01, -2.835], [-2.005, 8.019, -2.835], [-2.005, 12.029, -2.835], [-4.01, 4.01, -1.418], [-4.01, 8.019, -1.418], [-4.01, 12.029, -1.418], [0.0, 0.0, -1.418], [0.0, 4.01, -1.418], [0.0, 8.019, -1.418], [-4.01, 6.015, 0.0], [-4.01, 10.024, 0.0], [-4.01, 14.034, 0.0], [0.0, 2.005, 0.0], [0.0, 6.015, 0.0], [0.0, 10.024, 0.0], [-2.005, 2.005, 1.418], [-2.005, 6.015, 1.418], [-2.005, 10.024, 1.418], [-6.015, 6.015, 1.418], [-6.015, 10.024, 1.418], [2.005, 6.015, 1.418], [-2.005, 4.01, 2.835], [-2.005, 8.019, 2.835], [-2.005, 12.029, 2.835], [-6.015, 8.019, 2.835], [2.005, 4.01, 2.835], [2.005, 8.019, 2.835], [0.0, 0.0, 4.253], [0.0, 4.01, 4.253], [0.0, 8.019, 4.253], [-4.01, 4.01, 4.253], [-4.01, 8.019, 4.253], [-4.01, 12.029, 4.253], [0.009, 1.988, 5.705], [0.099, 6.022, 5.668], [-0.075, 10.018, 5.65], [-4.003, 6.026, 5.621], [-4.017, 10.004, 5.68], [-4.08, 14.037, 5.677], [-6.05, 6.052, 6.975], [-1.945, 5.953, 6.958], [-2.09, 2.058, 7.028], [-2.049, 9.937, 7.153], [-5.973, 9.982, 7.163], [2.024, 6.031, 7.29], [-1.894, 12.108, 8.378], [-1.692, 4.026, 8.381], [-2.064, 7.84, 8.496], [-6.101, 7.905, 8.551], [1.676, 8.19, 8.62], [-5.725, 11.94, 8.668], [-3.746, 4.343, 9.529], [-4.064, 7.272, 9.818], [-3.642, 12.168, 10.134], [-0.306, 7.871, 10.203], [-0.95, 1.234, 10.388], [1.035, 2.894, 10.502], [-1.511, 13.419, 10.801], [-6.78, 7.539, 11.027], [-3.865, 9.441, 11.127], [-0.254, 10.526, 11.21], [2.123, 5.924, 11.322], [-0.971, 4.429, 11.281], [-3.257, 4.839, 11.935], [-2.46, 11.145, 12.009], [-0.066, 6.445, 12.066], [3.139, 7.894, 12.184], [-5.877, 9.597, 12.162], [-3.706, 13.498, 12.251], [-2.087, 2.33, 12.283], [-4.527, 7.238, 12.311], [-1.14, 8.768, 12.595], [1.095, 3.943, 12.752], [-2.315, 6.788, 13.064], [-1.451, 13.17, 13.137], [-4.666, 11.49, 13.198], [1.045, 8.309, 13.267], [0.085, 1.838, 13.344], [-3.545, 9.28, 13.489], [-0.325, 11.021, 13.529], [-6.759, 7.617, 13.553], [2.079, 6.111, 13.653], [-1.246, 4.609, 13.605], [-3.536, 5.319, 14.487], [-0.389, 6.92, 14.523], [-2.746, 11.725, 14.508], [-5.961, 10.071, 14.604], [2.916, 8.372, 14.666], [-4.897, 7.98, 14.846], [-1.678, 9.632, 14.85], [-2.504, 3.199, 14.913], [-4.045, 14.309, 14.913], [0.651, 4.825, 14.963], [-5.083, 12.295, 15.572], [0.564, 9.123, 15.546], [-5.823, 5.894, 15.505], [-0.276, 2.69, 15.594], [-2.663, 7.532, 15.508], [1.75, 6.661, 16.284], [-0.642, 11.511, 16.205], [-7.043, 8.261, 16.238], [-1.442, 5.102, 16.279], [-3.84, 9.883, 16.161], [-2.906, 11.982, 16.826], [2.718, 8.793, 16.898], [-3.701, 5.604, 16.806], [-6.101, 10.366, 16.88], [-0.506, 7.232, 16.823], [-3.945, 14.075, 17.242], [-2.346, 2.879, 17.238], [-4.748, 7.69, 17.194], [0.872, 4.442, 17.261], [-1.557, 9.318, 17.191], [-4.798, 11.781, 18.185], [0.787, 8.616, 18.166], [-1.598, 13.4, 18.134], [0.008, 2.18, 18.206], [-2.405, 7.018, 18.136], [2.176, 5.848, 18.564], [-0.248, 10.704, 18.522], [-6.648, 7.473, 18.521], [-1.034, 4.259, 18.564], [-3.46, 9.106, 18.499], [-2.498, 11.194, 19.134], [3.116, 7.963, 19.146], [-3.293, 4.786, 19.097], [-5.707, 9.576, 19.167], [-0.086, 6.377, 19.108], [-3.708, 13.586, 19.886], [-2.089, 2.37, 19.898], [-4.49, 7.175, 19.838], [1.114, 3.972, 19.917], [-1.299, 8.798, 19.856], [-4.668, 11.494, 20.504], [0.956, 8.27, 20.455], [-1.44, 13.086, 20.442], [0.161, 1.865, 20.503], [-2.21, 6.675, 20.432], [2.0, 6.175, 20.875], [-0.386, 11.005, 20.83], [-6.837, 7.776, 20.818], [-1.162, 4.592, 20.872], [-3.608, 9.41, 20.81], [-2.764, 11.712, 21.775], [2.861, 8.449, 21.755], [-3.532, 5.291, 21.722], [-5.967, 10.099, 21.822], [-0.32, 6.872, 21.785], [-4.118, 14.384, 22.195], [-2.488, 3.233, 22.197], [-4.93, 7.989, 22.095], [0.722, 4.806, 22.272], [-1.729, 9.635, 22.156], [-5.059, 12.284, 22.831], [0.531, 9.146, 22.69], [-5.845, 5.859, 22.721], [-0.241, 2.684, 22.772], [-2.659, 7.52, 22.683], [1.736, 6.678, 23.588], [-0.611, 11.516, 23.397], [-7.097, 8.295, 23.384], [-1.363, 5.133, 23.529], [-3.955, 9.875, 23.434]]}}, {"contact_face": "(001)", "contact_strains_percent": [3.5, -6.1], "area_angstrom2": 112.5, "formula": "As49Ga56Ge42Ni91", "electron_barrier_eV": 0.62, "hole_barrier_eV": 0.6, "interface_energy_J_per_m2": 1.17, "rough_electron_barriers_at_the_semiconductors_upper_and_lower_faces_from_the_field_in_its_middle_eV": [0.76, 0.48], "depth_of_the_deepest_atom_whose_bonding_differs_from_the_bulks_angstrom": 4.3, "k_mesh": [4, 2, 1], "largest_force_eV_per_angstrom": 0.041, "relaxation_settled": true, "thickest_mixed_layer_angstrom": 1.5, "contact_atoms": 133, "contact_atoms_over_3.6_angstrom_from_the_semiconductors": 82, "structure_from_the_learned_potential": {"lattice_angstrom": [[4.01, 8.019, 0.0], [-12.029, 4.01, 0.0], [-0.502, -0.781, 34.707]], "species": ["Ge", "Ge", "Ge", "Ge", "Ge", "Ge", "Ni", "Ni", "Ni", "Ni", "Ni", "Ni", "Ni", "Ni", "Ni", "Ni", "Ni", "Ge", "Ge", "Ge", "Ge", "Ge", "Ge", "Ni", "Ni", "Ni", "Ni", "Ni", "Ni", "Ni", "Ni", "Ni", "Ni", "Ga", "Ga", "Ni", "Ga", "Ga", "Ga", "Ga", "Ni", "Ni", "Ga", "Ni", "As", "As", "As", "As", "As", "As", "As", "Ga", "Ga", "Ga", "Ga", "Ga", "Ga", "Ga", "As", "As", "As", "As", "As", "As", "As", "Ga", "Ga", "Ga", "Ga", "Ga", "Ga", "Ga", "As", "As", "As", "As", "As", "As", "As", "Ga", "Ga", "Ga", "Ga", "Ga", "Ga", "Ga", "As", "As", "As", "As", "As", "As", "As", "Ga", "Ga", "Ga", "Ga", "Ga", "Ga", "Ga", "As", "As", "As", "As", "As", "As", "As", "Ga", "Ga", "Ga", "Ga", "Ga", "Ga", "Ga", "As", "As", "As", "As", "As", "As", "As", "Ga", "Ga", "Ga", "Ga", "Ga", "Ga", "Ga", "As", "As", "As", "As", "As", "As", "As", "Ga", "Ga", "Ga", "Ga", "Ga", "Ga", "Ga", "Ni", "Ni", "Ni", "Ni", "Ni", "Ni", "Ge", "Ge", "Ge", "Ge", "Ge", "Ge", "Ni", "Ni", "Ni", "Ni", "Ni", "Ni", "Ni", "Ni", "Ni", "Ni", "Ni", "Ni", "Ge", "Ge", "Ge", "Ge", "Ge", "Ge", "Ni", "Ni", "Ni", "Ni", "Ni", "Ni", "Ni", "Ni", "Ni", "Ni", "Ni", "Ni", "Ge", "Ge", "Ge", "Ge", "Ge", "Ge", "Ni", "Ni", "Ni", "Ni", "Ni", "Ni", "Ni", "Ni", "Ni", "Ni", "Ni", "Ni", "Ge", "Ge", "Ge", "Ge", "Ge", "Ge", "Ni", "Ni", "Ni", "Ni", "Ni", "Ni", "Ni", "Ni", "Ni", "Ni", "Ni", "Ni", "Ge", "Ge", "Ge", "Ge", "Ge", "Ge", "Ni", "Ni", "Ni", "Ni", "Ni", "Ni", "Ni", "Ni", "Ni", "Ni", "Ni", "Ni"], "cartesian_positions_angstrom": [[-0.467, 4.77, -13.777], [2.843, 6.822, -13.766], [-3.177, 8.827, -13.81], [-3.765, 2.716, -13.727], [-6.611, 6.729, -13.725], [-9.801, 4.784, -13.524], [-8.388, 2.924, -13.614], [-5.126, 4.947, -13.399], [-1.941, 6.92, -13.359], [0.747, 2.795, -13.334], [-2.288, 0.908, -13.315], [-7.972, 8.887, -13.365], [-4.591, 7.336, -12.594], [-1.752, 3.237, -12.533], [1.471, 5.321, -12.49], [-1.348, 9.438, -12.462], [-7.424, 11.466, -12.314], [-5.901, 9.623, -12.429], [0.023, 7.542, -12.201], [-9.334, 7.353, -12.065], [-6.679, 3.65, -12.151], [-3.261, 5.511, -11.903], [-0.44, 1.431, -11.582], [-0.939, 5.49, -11.53], [-4.221, 3.46, -11.53], [-3.709, 9.594, -11.517], [-6.911, 7.626, -11.492], [2.26, 7.426, -11.349], [-9.048, 3.763, -11.382], [0.377, 3.535, -11.0], [-3.205, 1.359, -10.923], [-2.417, 7.599, -10.901], [-5.538, 5.451, -10.888], [-8.346, 9.66, -10.818], [-7.799, 5.633, -10.511], [-10.117, 5.803, -10.315], [-2.058, 3.279, -10.24], [-4.742, 7.675, -10.248], [-5.492, 1.93, -10.095], [0.968, 5.79, -10.036], [-6.076, 9.848, -10.083], [-7.962, 11.921, -9.664], [-1.564, 6.017, -9.343], [-8.058, 7.801, -9.303], [1.703, 8.125, -9.092], [-9.719, 3.861, -9.074], [1.691, 3.675, -8.876], [-5.83, 4.105, -8.854], [-2.072, 8.195, -8.443], [-6.019, 8.437, -8.298], [-1.999, 4.09, -8.037], [-0.012, -0.05, -7.346], [-7.872, 4.032, -7.327], [0.059, 8.001, -7.156], [-4.178, 4.04, -7.039], [0.149, 3.882, -6.95], [-4.017, 8.083, -6.935], [-8.152, 7.981, -6.997], [0.019, 1.842, -5.685], [0.056, 5.996, -5.692], [-8.031, 5.942, -5.717], [-8.062, 10.056, -5.735], [-4.019, 1.987, -5.691], [-4.037, 6.031, -5.635], [-3.992, 10.147, -5.685], [-6.015, 10.024, -4.253], [-10.024, 6.015, -4.253], [-6.015, 2.005, -4.253], [-6.015, 6.015, -4.253], [2.005, 6.015, -4.253], [-2.005, 2.005, -4.253], [-2.005, 6.015, -4.253], [-10.024, 4.01, -2.835], [2.005, 4.01, -2.835], [-6.015, 4.01, -2.835], [-6.015, 8.019, -2.835], [2.005, 8.019, -2.835], [-2.005, 4.01, -2.835], [-2.005, 8.019, -2.835], [-4.01, 8.019, -1.418], [-8.019, 4.01, -1.418], [0.0, 8.019, -1.418], [-4.01, 4.01, -1.418], [-8.019, 8.019, -1.418], [0.0, 0.0, -1.418], [0.0, 4.01, -1.418], [-4.01, 10.024, 0.0], [-8.019, 6.015, 0.0], [-4.01, 2.005, 0.0], [-4.01, 6.015, 0.0], [-8.019, 10.024, 0.0], [0.0, 2.005, 0.0], [0.0, 6.015, 0.0], [-2.005, 6.015, 1.418], [-6.015, 2.005, 1.418], [2.005, 6.015, 1.418], [-2.005, 2.005, 1.418], [-6.015, 6.015, 1.418], [-6.015, 10.024, 1.418], [-10.024, 6.015, 1.418], [-2.005, 8.019, 2.835], [-6.015, 4.01, 2.835], [2.005, 8.019, 2.835], [-2.005, 4.01, 2.835], [-6.015, 8.019, 2.835], [-10.024, 4.01, 2.835], [2.005, 4.01, 2.835], [0.0, 4.01, 4.253], [0.0, 8.019, 4.253], [-8.019, 8.019, 4.253], [0.0, 0.0, 4.253], [-4.01, 4.01, 4.253], [-4.01, 8.019, 4.253], [-8.019, 4.01, 4.253], [-0.038, 6.026, 5.718], [-3.997, 1.997, 5.732], [-7.984, 10.04, 5.68], [-0.032, 2.003, 5.626], [-3.922, 5.998, 5.661], [-4.024, 10.032, 5.64], [-8.076, 6.004, 5.673], [-5.974, 5.955, 6.938], [2.022, 6.057, 7.046], [-10.138, 5.967, 7.089], [-5.97, 10.114, 7.116], [-2.077, 9.956, 7.094], [-1.93, 2.048, 7.151], [-2.008, 6.037, 7.271], [-5.958, 7.988, 8.299], [1.954, 4.011, 8.424], [-6.076, 4.002, 8.39], [2.102, 8.02, 8.53], [-10.089, 4.046, 8.647], [-1.842, 4.015, 8.712], [-2.24, 8.054, 8.709], [-7.976, 7.33, 9.391], [-0.064, 8.699, 9.511], [-4.017, 3.404, 9.57], [-7.956, 4.548, 9.911], [-8.189, 11.526, 10.299], [0.748, 4.589, 10.469], [-5.1, 7.502, 10.502], [-2.961, 8.268, 11.026], [-1.392, 3.942, 11.076], [-10.132, 4.284, 11.091], [-7.011, 6.204, 11.309], [-4.258, 2.036, 11.434], [2.398, 6.053, 11.477], [-4.746, 9.992, 11.553], [-2.227, 6.063, 11.62], [0.316, 2.049, 11.614], [-5.552, 4.042, 11.724], [1.095, 8.001, 11.77], [-8.277, 8.132, 11.778], [-7.09, 10.144, 12.224], [-7.856, 4.011, 12.35], [-4.531, 6.091, 12.343], [-1.919, 1.974, 12.6], [0.059, 5.904, 12.607], [1.493, 3.942, 12.641], [-1.125, 8.0, 12.654], [3.411, 7.985, 12.845], [-3.287, 4.036, 12.884], [-2.505, 10.051, 12.862], [-5.993, 8.046, 12.879], [-9.219, 6.014, 12.89], [-3.573, 8.031, 13.498], [-0.962, 3.977, 13.585], [-10.26, 3.995, 13.511], [-6.942, 5.999, 13.686], [-4.259, 1.993, 13.793], [2.336, 5.988, 13.812], [-4.921, 10.099, 13.982], [-2.253, 6.103, 14.058], [0.396, 2.061, 14.042], [-5.61, 4.116, 14.122], [1.056, 8.072, 14.16], [-8.3, 8.114, 14.125], [-4.947, 6.565, 14.848], [0.91, 4.498, 14.982], [-8.352, 4.494, 14.878], [-1.72, 8.528, 14.988], [-2.298, 2.535, 14.997], [-7.627, 10.556, 14.826], [-3.657, 4.654, 15.322], [-9.696, 6.635, 15.301], [-7.012, 2.62, 15.289], [-0.357, 6.636, 15.352], [-0.969, 0.614, 15.312], [-6.317, 8.656, 15.279], [-7.376, 6.624, 16.04], [-1.384, 4.623, 16.103], [-10.704, 4.62, 16.042], [-4.048, 8.628, 16.048], [-4.709, 2.625, 16.109], [1.96, 6.629, 16.106], [-6.073, 4.616, 16.578], [-0.037, 2.602, 16.576], [-5.388, 10.632, 16.494], [-2.714, 6.632, 16.575], [0.627, 8.627, 16.618], [-8.729, 8.625, 16.573], [-5.02, 6.638, 17.273], [1.014, 4.64, 17.349], [-8.381, 4.634, 17.292], [-1.659, 8.642, 17.363], [-2.332, 2.622, 17.359], [-7.664, 10.658, 17.271], [-3.673, 4.515, 17.715], [-9.702, 6.515, 17.729], [-7.022, 2.511, 17.684], [-0.346, 6.523, 17.754], [-1.0, 0.498, 17.724], [-6.385, 8.51, 17.673], [-6.982, 6.106, 18.538], [-0.938, 4.099, 18.567], [-10.319, 4.076, 18.606], [-3.652, 8.133, 18.521], [-4.293, 2.104, 18.593], [2.452, 6.124, 18.551], [-5.644, 4.0, 18.934], [0.386, 1.972, 18.976], [-5.009, 10.027, 18.812], [-2.296, 5.983, 18.963], [1.054, 7.978, 18.994], [-8.319, 7.988, 18.956], [-4.581, 6.011, 19.656], [1.416, 4.029, 19.714], [-7.944, 4.043, 19.707], [-1.283, 8.014, 19.741], [-1.918, 1.98, 19.704], [-7.268, 9.996, 19.819], [-3.281, 3.989, 20.233], [-9.407, 5.954, 20.271], [-2.529, 10.07, 20.162], [0.05, 6.033, 20.237], [3.494, 8.004, 20.181], [-5.985, 7.942, 20.11]]}, "structure_relaxed_in_r2scan": {"lattice_angstrom": [[4.01, 8.019, 0.0], [-12.029, 4.01, 0.0], [-0.489, -0.78, 34.72]], "species": ["Ge", "Ge", "Ge", "Ge", "Ge", "Ge", "Ni", "Ni", "Ni", "Ni", "Ni", "Ni", "Ni", "Ni", "Ni", "Ni", "Ni", "Ge", "Ge", "Ge", "Ge", "Ge", "Ge", "Ni", "Ni", "Ni", "Ni", "Ni", "Ni", "Ni", "Ni", "Ni", "Ni", "Ga", "Ga", "Ni", "Ga", "Ga", "Ga", "Ga", "Ni", "Ni", "Ga", "Ni", "As", "As", "As", "As", "As", "As", "As", "Ga", "Ga", "Ga", "Ga", "Ga", "Ga", "Ga", "As", "As", "As", "As", "As", "As", "As", "Ga", "Ga", "Ga", "Ga", "Ga", "Ga", "Ga", "As", "As", "As", "As", "As", "As", "As", "Ga", "Ga", "Ga", "Ga", "Ga", "Ga", "Ga", "As", "As", "As", "As", "As", "As", "As", "Ga", "Ga", "Ga", "Ga", "Ga", "Ga", "Ga", "As", "As", "As", "As", "As", "As", "As", "Ga", "Ga", "Ga", "Ga", "Ga", "Ga", "Ga", "As", "As", "As", "As", "As", "As", "As", "Ga", "Ga", "Ga", "Ga", "Ga", "Ga", "Ga", "As", "As", "As", "As", "As", "As", "As", "Ga", "Ga", "Ga", "Ga", "Ga", "Ga", "Ga", "Ni", "Ni", "Ni", "Ni", "Ni", "Ni", "Ge", "Ge", "Ge", "Ge", "Ge", "Ge", "Ni", "Ni", "Ni", "Ni", "Ni", "Ni", "Ni", "Ni", "Ni", "Ni", "Ni", "Ni", "Ge", "Ge", "Ge", "Ge", "Ge", "Ge", "Ni", "Ni", "Ni", "Ni", "Ni", "Ni", "Ni", "Ni", "Ni", "Ni", "Ni", "Ni", "Ge", "Ge", "Ge", "Ge", "Ge", "Ge", "Ni", "Ni", "Ni", "Ni", "Ni", "Ni", "Ni", "Ni", "Ni", "Ni", "Ni", "Ni", "Ge", "Ge", "Ge", "Ge", "Ge", "Ge", "Ni", "Ni", "Ni", "Ni", "Ni", "Ni", "Ni", "Ni", "Ni", "Ni", "Ni", "Ni", "Ge", "Ge", "Ge", "Ge", "Ge", "Ge", "Ni", "Ni", "Ni", "Ni", "Ni", "Ni", "Ni", "Ni", "Ni", "Ni", "Ni", "Ni"], "cartesian_positions_angstrom": [[-0.487, 4.775, -13.797], [2.844, 6.811, -13.756], [-3.179, 8.828, -13.828], [-3.758, 2.692, -13.747], [-6.605, 6.722, -13.738], [-9.818, 4.763, -13.529], [-8.393, 2.923, -13.6], [-5.131, 4.952, -13.394], [-1.951, 6.918, -13.36], [0.744, 2.832, -13.339], [-2.293, 0.888, -13.317], [-8.009, 8.861, -13.369], [-4.587, 7.341, -12.6], [-1.732, 3.226, -12.531], [1.461, 5.292, -12.484], [-1.362, 9.433, -12.467], [-7.416, 11.414, -12.282], [-5.902, 9.607, -12.443], [0.008, 7.543, -12.202], [-9.346, 7.312, -12.049], [-6.678, 3.659, -12.162], [-3.253, 5.502, -11.917], [-0.436, 1.396, -11.634], [-0.93, 5.475, -11.518], [-4.204, 3.444, -11.566], [-3.718, 9.586, -11.531], [-6.919, 7.608, -11.527], [2.246, 7.416, -11.347], [-9.032, 3.782, -11.356], [0.356, 3.476, -10.967], [-3.246, 1.338, -10.912], [-2.402, 7.594, -10.895], [-5.505, 5.435, -10.879], [-8.369, 9.643, -10.812], [-7.768, 5.642, -10.458], [-10.093, 5.812, -10.263], [-2.084, 3.24, -10.236], [-4.735, 7.655, -10.258], [-5.533, 1.937, -10.098], [0.992, 5.766, -10.038], [-6.121, 9.85, -10.108], [-7.994, 11.939, -9.642], [-1.568, 6.04, -9.327], [-8.062, 7.824, -9.325], [1.691, 8.147, -9.096], [-9.726, 3.843, -9.071], [1.72, 3.684, -8.842], [-5.862, 4.096, -8.848], [-2.04, 8.218, -8.408], [-5.987, 8.396, -8.321], [-1.992, 4.093, -8.044], [-0.05, -0.042, -7.327], [-7.902, 4.023, -7.32], [0.088, 8.01, -7.141], [-4.184, 4.049, -7.049], [0.162, 3.904, -6.942], [-4.007, 8.097, -6.93], [-8.125, 7.97, -7.004], [0.013, 1.855, -5.678], [0.051, 6.007, -5.676], [-8.034, 5.937, -5.7], [-8.048, 10.051, -5.73], [-4.019, 2.0, -5.679], [-4.036, 6.035, -5.636], [-3.992, 10.151, -5.668], [-6.015, 10.024, -4.253], [-10.024, 6.015, -4.253], [-6.015, 2.005, -4.253], [-6.015, 6.015, -4.253], [2.005, 6.015, -4.253], [-2.005, 2.005, -4.253], [-2.005, 6.015, -4.253], [-10.024, 4.01, -2.835], [2.005, 4.01, -2.835], [-6.015, 4.01, -2.835], [-6.015, 8.019, -2.835], [2.005, 8.019, -2.835], [-2.005, 4.01, -2.835], [-2.005, 8.019, -2.835], [-4.01, 8.019, -1.418], [-8.019, 4.01, -1.418], [0.0, 8.019, -1.418], [-4.01, 4.01, -1.418], [-8.019, 8.019, -1.418], [0.0, 0.0, -1.418], [0.0, 4.01, -1.418], [-4.01, 10.024, 0.0], [-8.019, 6.015, 0.0], [-4.01, 2.005, 0.0], [-4.01, 6.015, 0.0], [-8.019, 10.024, 0.0], [0.0, 2.005, 0.0], [0.0, 6.015, 0.0], [-2.005, 6.015, 1.418], [-6.015, 2.005, 1.418], [2.005, 6.015, 1.418], [-2.005, 2.005, 1.418], [-6.015, 6.015, 1.418], [-6.015, 10.024, 1.418], [-10.024, 6.015, 1.418], [-2.005, 8.019, 2.835], [-6.015, 4.01, 2.835], [2.005, 8.019, 2.835], [-2.005, 4.01, 2.835], [-6.015, 8.019, 2.835], [-10.024, 4.01, 2.835], [2.005, 4.01, 2.835], [0.0, 4.01, 4.253], [0.0, 8.019, 4.253], [-8.019, 8.019, 4.253], [0.0, 0.0, 4.253], [-4.01, 4.01, 4.253], [-4.01, 8.019, 4.253], [-8.019, 4.01, 4.253], [-0.036, 6.03, 5.706], [-3.999, 2.001, 5.721], [-7.986, 10.043, 5.675], [-0.025, 2.008, 5.616], [-3.925, 6.004, 5.656], [-4.026, 10.036, 5.636], [-8.079, 6.01, 5.663], [-5.982, 5.966, 6.928], [2.019, 6.072, 7.044], [-10.138, 5.988, 7.091], [-5.974, 10.12, 7.116], [-2.073, 9.967, 7.091], [-1.924, 2.043, 7.139], [-2.006, 6.059, 7.263], [-5.963, 7.993, 8.29], [1.94, 4.037, 8.424], [-6.078, 4.025, 8.382], [2.11, 8.03, 8.53], [-10.087, 4.064, 8.631], [-1.843, 4.03, 8.674], [-2.227, 8.069, 8.688], [-7.986, 7.34, 9.389], [-0.061, 8.719, 9.526], [-4.014, 3.395, 9.541], [-7.954, 4.547, 9.911], [-8.181, 11.551, 10.298], [0.677, 4.554, 10.46], [-5.123, 7.509, 10.512], [-2.967, 8.262, 11.004], [-1.511, 3.942, 11.027], [-10.107, 4.29, 11.082], [-7.029, 6.226, 11.307], [-4.214, 2.081, 11.438], [2.376, 6.035, 11.418], [-4.737, 9.975, 11.558], [-2.248, 6.071, 11.617], [0.325, 2.032, 11.635], [-5.55, 4.027, 11.751], [1.09, 7.986, 11.782], [-8.285, 8.137, 11.812], [-7.1, 10.159, 12.163], [-7.864, 4.011, 12.331], [-4.542, 6.089, 12.326], [-1.914, 1.987, 12.577], [0.023, 5.895, 12.52], [1.475, 3.955, 12.623], [-1.145, 8.01, 12.625], [3.392, 7.981, 12.857], [-3.277, 4.057, 12.909], [-2.522, 10.044, 12.883], [-6.016, 8.049, 12.886], [-9.245, 6.019, 12.904], [-3.585, 8.021, 13.505], [-0.938, 3.978, 13.569], [-10.27, 3.985, 13.5], [-6.948, 5.981, 13.668], [-4.25, 1.983, 13.775], [2.331, 5.986, 13.771], [-4.947, 10.084, 13.995], [-2.241, 6.099, 14.069], [0.394, 2.062, 14.071], [-5.628, 4.1, 14.153], [1.055, 8.054, 14.17], [-8.336, 8.097, 14.162], [-4.961, 6.54, 14.839], [0.949, 4.496, 14.987], [-8.346, 4.476, 14.855], [-1.7, 8.521, 14.984], [-2.283, 2.53, 14.975], [-7.632, 10.536, 14.8], [-3.649, 4.646, 15.332], [-9.702, 6.61, 15.339], [-7.025, 2.599, 15.308], [-0.346, 6.628, 15.362], [-0.972, 0.608, 15.318], [-6.33, 8.64, 15.292], [-7.37, 6.601, 16.011], [-1.357, 4.607, 16.053], [-10.698, 4.577, 15.985], [-4.046, 8.594, 16.0], [-4.7, 2.612, 16.067], [1.988, 6.612, 16.087], [-6.054, 4.603, 16.625], [-0.008, 2.582, 16.629], [-5.361, 10.608, 16.539], [-2.7, 6.607, 16.604], [0.644, 8.611, 16.64], [-8.707, 8.608, 16.616], [-5.014, 6.628, 17.265], [1.024, 4.634, 17.351], [-8.374, 4.626, 17.277], [-1.655, 8.626, 17.358], [-2.331, 2.61, 17.341], [-7.658, 10.646, 17.266], [-3.658, 4.5, 17.728], [-9.673, 6.506, 17.765], [-6.998, 2.505, 17.7], [-0.328, 6.513, 17.765], [-0.986, 0.482, 17.739], [-6.362, 8.5, 17.686], [-6.987, 6.101, 18.535], [-0.943, 4.087, 18.55], [-10.299, 4.052, 18.591], [-3.651, 8.119, 18.504], [-4.303, 2.091, 18.574], [2.46, 6.109, 18.563], [-5.631, 3.985, 18.96], [0.402, 1.943, 18.998], [-4.993, 10.013, 18.845], [-2.288, 5.97, 18.976], [1.061, 7.968, 19.008], [-8.299, 7.998, 18.978], [-4.584, 6.012, 19.64], [1.402, 4.02, 19.704], [-7.942, 4.051, 19.708], [-1.29, 8.011, 19.719], [-1.924, 1.987, 19.682], [-7.274, 10.003, 19.856], [-3.283, 3.986, 20.273], [-9.401, 5.951, 20.308], [-2.516, 10.072, 20.191], [0.058, 6.03, 20.275], [3.496, 8.016, 20.234], [-5.977, 7.949, 20.125]]}}], "notes_on_the_results": {"notes": ["the search could add or remove atoms at the chemical potentials given, as if from a reservoir, and the interface energy includes what that gained; had the two crystals been their only source, with pure elements left over, the same cells would give 1.51 J/m², or less if those elements reacted in turn", "the calculated gap is 0.2 to 0.4 eV narrower than the measured one"]}, "run_times": ["structure search with the learned potential PET-MAD, 2 runs (228 to 238 atoms): 1,662 to 1,718 s each on 16 vCPUs (AMD EPYC).", "r²SCAN relaxation in our DFT code, 2 runs (228 to 238 atoms): 237 to 325 s each on 60 vCPUs (AMD EPYC).", "r²SCAN single point in our DFT code (228 atoms): 2,155 s on 60 vCPUs (AMD EPYC).", "r²SCAN single point in our DFT code (238 atoms): 280 s on 60 vCPUs (AMD EPYC)."]}